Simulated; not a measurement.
{"formula": "Li3Mg4Cu", "space_group": "P4/mmm", "property": "Bader charges", "method": {"name": "r²SCAN, with Bader's analysis of the density", "program": "our DFT code", "known_error": "In our tests on over 100 crystals, our DFT code's and VASP's mean charges of an element differed by 0.01 e in the median, and by about 0.3 e at most, in perchlorates, where our DFT code's match a calculation with all the electrons."}, "notes": ["Sites are numbered by element in the order of the structure's list, and are given only where an element's atoms differ by 0.05 e or more.", "A Bader charge is not an oxidation state: in a salt it's usually smaller, and in an alloy it also counts how the atoms share the space.", "Our own script averages the atoms' charges, and gives any maximum of the density on a bond between two like atoms of a non-metal or metalloid to those atoms.", "Electrons between the atoms, as in an electride, count as an atom's unless the density has a maximum there."], "structure": {"cell": {"a": 3.249, "c": 14.181}, "sites": [["Li", "1a", 0, 0, 0], ["Li", "2g", 0, 0, 0.2633], ["Mg", "2h", 0.5, 0.5, 0.1312], ["Mg", "2h", 0.5, 0.5, 0.3945], ["Cu", "1b", 0, 0, 0.5]], "relaxed_in": "r²SCAN", "starting_structure": "a calculated one from the Alexandria database"}, "values": {"mean_charges_e": {"Li": 0.83, "Mg": 0.0, "Cu": -2.5}, "charges_of_unlike_sites_e": {"Mg1": -0.85, "Mg2": 0.86}, "mean_basin_volumes_Å3": {"Li": 4.0, "Mg": 25.3, "Cu": 36.4}}, "ground_state": {"method": "r²SCAN", "program": "our DFT code", "energy_above_hull_meV_per_atom": 16, "magnetic_order": "none"}, "run_times": {"this_property": ["Our DFT code, r²SCAN single point with Bader charges (8 atoms, 576 k-points): 16 s on 4 vCPUs (Intel Xeon)."]}}